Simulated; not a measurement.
{"title": "Br₂ breaking its Br–Br bond, on bare Si(100), with buckled dimers (p(2×2))", "sort": "an etchant's dissociation", "process": "chemical etching, by neutral molecules or atoms in a vacuum, with no ions, light or solvent", "equation": "the surface + Br₂(g) → 2 Br (each on 1 Si)", "notation": "A star marks an atom that is bound to the rest of the solid, a dot a dangling bond, and (g) one molecule or atom in the gas.", "surface": "bare Si(100), with buckled dimers (p(2×2)).", "molecules": ["Br₂, bromine"], "series": [{"series": "A molecule breaks one of its bonds on a bare surface (the surface: bare Si(100), with buckled dimers (p(2×2)))", "what_changes": "the etchant", "here": "Br₂"}, {"series": "A molecule breaks one of its bonds on a bare surface (the etchant: Br₂)", "what_changes": "the surface and its site", "here": "bare Si(100), with buckled dimers (p(2×2))"}], "method": {"slab": "The slab was cut from the bulk crystal, with 7 atomic layers and an H-capped back. The lowest 2 layers and their H are held. For this record DFT relaxed all but the 32 held atoms of the slab's 72 (Si₅₆H₁₆), in a periodic cell of 10.87 by 10.87 Å at 90° (1.18 nm²) that is 27.5 Å high. The cell's sides and the held atoms' places were set beforehand, with our DFT code, another plane-wave PAW code.", "dft": "Plane-wave PAW DFT in VASP 6.6.1, with a cutoff of 500 eV, a 2×2 mesh of k-points shifted from Γ by 0.5 and 0.5 of a step, Gaussian smearing of 0.01 eV and a dipole correction. Each gas is one molecule in a box, at the same cutoff. The PAW datasets are VASP's Br_GW, H_GW and Si, whose projectors are applied in real space on slabs. Structures were converged on r²SCAN+rVV10's own forces, to 0.03 eV/Å unless a doubt says otherwise, by our optimiser, in which a learned potential only chooses the next point. Each energy is then a single point from a fresh start, with its total moment held at a whole number. Where a closed shell on a slab had orbitals that polarise easily, or a narrow gap, a start with opposed moments was tried too, and a triplet if that won, if the gap was narrow or, in r²SCAN+rVV10, if one atom had filled and empty levels close together. A molecule with a small gap was tried at other total moments. Other methods began from r²SCAN+rVV10's moments, and on a slab kept an open shell's total. The lowest state is given, and that search can miss a lower one. The values in HSE06-D3(BJ), rev-vdW-DF2 and RPBE are such single points on r²SCAN+rVV10's structures, and not those methods' own minima or saddles. RPBE has no dispersion term, so can put a state that dispersion binds, as it does a large adsorbed molecule, far too high. Short launches in RPBE start each run, seed its spins, and print the charges of r²SCAN+rVV10's orbitals, which they then hold still. Their energies and forces, of which VASP can warn, aren't used. HSE06's exact exchange is on VASP's coarser grid (PRECFOCK = Fast), which by an estimate puts about 1% of such cases off by 0.02 to 0.05 eV, or over 10% of a small value.", "search": "Paths were searched with the potential PET-MAD (PET-MAD-S 1.6, learned from r²SCAN without spin), with D3(BJ) added. From 8 choices of reacting atoms it relaxed 80 poses with the bonds half made, tried to climb from 16 of them to saddles, and drove the bonds from 10 other starts, and found 10 paths, repeats included. The choices were of these sorts: with only Br drawn to Si; with Br drawn to Si and Br to Si. One of the lowest paths was then tried in DFT. A lower path, or another reaction altogether, may exist. Any barrier between the gas and the path's start wasn't searched for in DFT. Beside those counts, a second search from 40 new starts, with another learned potential, offered DFT no further path. The lowest product was sought from poses of the whole gas, and then by 192 relaxations in another learned potential, with the fragments set down at random sites or as in like cases' products. DFT relaxed 4 of the forms that those searches gave. The times that are listed leave out those searches' runs on the potentials.", "zero_point_terms": "They are harmonic, from the vibrations of 6 atoms at and around the reacting bonds, with all the others held. DFT's are from central differences of 0.03 Å, which soften the turning of an X–H, so that a free H₂'s or HF's reads up to about 200i cm⁻¹. "}, "known_errors": ["This sort of step hasn't been checked against measurements. Where 17 saddles from the same search were set against experiments, mostly for small molecules on silicon and metals, r²SCAN+rVV10's energy from the gas was off by 0.38 eV on average (70% of their mean size), and too low in 16. These checks, and any counts of repeated searches, are from calculations in our DFT code, another code. The quickest 26 of 28 steps that were searched afresh in both codes had the same sort of outcome, though in one a search found only a part of the path. Their r²SCAN+rVV10 barriers and other energies differed by a mean 0.018 eV (under 2%), and by at most 0.05 eV but for two reaction energies (0.13 and 0.28 eV), whose searches probably found different products. The other 2 weren't compared.", "In a random 44 steps with a whole barrier, a harder search from another seed moved that by a mean 0.04 eV (3%), and lowered no highest saddle by over 0.05 eV, but in two it found only a barrier 0.3 or 0.5 eV (5 or 48%) higher. Of eight with a partial or stray path, it lowered one by 1.05 eV (75% of those barriers' mean). Of 11 with no barrier, it gave a saddle in one. ", "Energies are electronic ones, extrapolated to no smearing, with no zero-point, thermal or entropy terms and no spin–orbit coupling. They hold for this slab and coverage, and the slab's size wasn't varied for this case."], "doubts": ["The p(2×2) buckling stands in for the real face's closely related c(4×2)."], "reacting_bonds": {"mechanism_searched": "One Br–Br bond parts. The halves were drawn towards open atoms of the surface, but are free to end anywhere, or to part further.", "site_and_mechanism": "with only Br drawn to Si", "bonds_to_break": ["Br73–Br74"], "pairs_that_the_search_drew_together": ["Si49–Br73"]}, "outcome": "No barrier was found along this path. DFT followed it downhill to the reacted state. It starts 0.08 eV below the reactants apart, with the gas's nearest atom 5.0 Å from one of the surface's.", "values": [{"quantity": "barrier from the path's start to its end", "definition": "No saddle was found, in r²SCAN+rVV10. The other methods didn't test that.", "eV": {"r²SCAN+rVV10": 0.0}}, {"quantity": "reaction energy", "definition": "The energy of the path's end less that of the reactants apart. It's negative where the step releases energy. The product is the minimum in which this path ends, and may not be the lowest.", "eV": {"r²SCAN+rVV10": -4.96, "HSE06-D3(BJ)": -4.98, "rev-vdW-DF2": -4.55, "RPBE": -4.01}, "agreement": "The slab's 3 methods with dispersion agree on the sign, and span 0.43 eV, or 9% of r²SCAN+rVV10's value. RPBE, without dispersion, has the same sign as r²SCAN+rVV10.", "zero_point_term_to_add_eV": {"r²SCAN+rVV10": 0.05}}], "notes": ["A separate search over sites and conformers found no product of this equation alone that lies more than 0.05 eV below this path's."], "states": {"about": "All of these are r²SCAN+rVV10's, unless a key names another method. An atom's number is its place in the cell, and a bonded neighbour is any atom within about 1.3 times the sum of the covalent radii, which at a saddle can be a mere contact. Energies count from the surface before the step, with any arriving gas far away. A slab's gap and edges are those of the whole thin slab at its k-points, surface states and underside included, so they aren't the material's own. Those points omit Γ, so they can overstate even the slab's gap, and serve only to compare states. Where a molecule has no bound empty level, its LUMO is a state of its box. The dipole is the whole cell's, and is positive where its positive end is on top. Bader's charges are left out where their basins were doubtful, and on a slab with covalent bonds between like atoms, where their signs can mislead. Hirshfeld's are on another scale, and are usually several times smaller. ", "in_order": [{"state": "the surface before the step", "is": "a minimum", "bonded_neighbours_Å": {"Si49": "Si48 2.33, Si41 2.33, Si52 2.34"}, "hirshfeld_charges_e": {"Si49": 0.1}, "gap_eV": {"r²SCAN+rVV10": 0.44, "HSE06-D3(BJ)": 0.8}, "band_edges_from_the_vacuum_eV": {"r²SCAN+rVV10": {"highest_filled": -5.35, "lowest_empty": -4.9}, "HSE06-D3(BJ)": {"highest_filled": -5.5, "lowest_empty": -4.7}}, "dipole_e_Å": -0.22}, {"state": "the arriving gas", "is": "a molecule of Br₂", "lengths_Å": {"Br73–Br74": 2.29}, "bonded_neighbours_Å": {"Br73": "Br74 2.29", "Br74": "Br73 2.29"}, "hirshfeld_charges_e": {"Br73": 0.0, "Br74": 0.0}, "homo_lumo_gap_eV": {"r²SCAN+rVV10": 2.64, "HSE06-D3(BJ)": 3.7}}, {"state": "the path's start", "is": "no minimum, but the point from which DFT's free relaxation began, as the potential's search placed it", "energy_eV": -0.08, "lengths_Å": {"Br73–Br74": 2.29, "Si49–Br73": 4.98}}, {"state": "the path's end", "is": "a minimum", "energy_eV": -4.96, "lengths_Å": {"Br73–Br74": 4.05, "Si49–Br73": 3.88}, "bonded_neighbours_Å": {"Si49": "Br74 2.24, Si48 2.36, Si41 2.36, Si52 2.42", "Br73": "Si52 2.24", "Br74": "Si49 2.24"}, "hirshfeld_charges_e": {"Si49": 0.07, "Br73": -0.09, "Br74": -0.08}, "gap_eV": {"r²SCAN+rVV10": 0.61, "HSE06-D3(BJ)": 0.96}, "dipole_e_Å": -0.35, "other_bonds_since_the_reactants": "Si49–Br74 and Si52–Br73 formed"}]}, "structures": {"about": "Positions in Å of the reacting groups and the atoms that hold them, with the vacuum along +z. The minima and saddles are r²SCAN+rVV10's. The slab is periodic in its plane, so two bonded atoms may be printed a cell apart.", "the path's start": "Si41 4.23 6.80 13.76; Si48 1.36 3.93 13.75; Si49 3.42 4.74 14.48; Si52 4.99 3.17 15.21; Br73 3.61 5.61 19.39; Br74 2.69 6.03 21.45", "the path's end": "Si41 4.20 6.76 13.74; Si48 1.39 3.96 13.74; Si49 3.17 4.98 14.90; Si52 4.88 3.27 14.92; Br73 5.48 2.68 16.99; Br74 2.62 5.54 16.99"}, "run_times": ["search for the step's paths with the learned potential PET-MAD and D3(BJ) (74 atoms): 706 s on 16 vCPUs (AMD EPYC).", "starts for a second search with the learned potential PET-MAD and D3(BJ) (74 atoms): 271 s on 8 vCPUs (AMD EPYC).", "searches for saddles and their ends with a learned potential, and not DFT (74 atoms): 11 s on one shared H100.", "r²SCAN+rVV10 relaxation in VASP, with the learned potential PET-MAD choosing the steps, 9 runs (72 to 74 atoms): 232 to 5,893 s each on 32 vCPUs (AMD EPYC, Intel Xeon).", "r²SCAN+rVV10 single point in VASP, after a rough start in RPBE, 10 runs (72 to 74 atoms): 562 to 2,405 s each on 32 vCPUs (AMD EPYC, Intel Xeon).", "r²SCAN+rVV10 relaxation of a molecule in VASP, with the learned potential PET-MAD choosing the steps (2 atoms): 223 s on 8 vCPUs (AMD EPYC).", "r²SCAN+rVV10 single point of a molecule in VASP, after a rough start in RPBE (2 atoms): 199 s on 8 vCPUs (AMD EPYC).", "r²SCAN+rVV10 search for saddles and their ends in VASP, with the learned potential PET-MAD choosing the steps (74 atoms): 1,882 s on 32 vCPUs (AMD EPYC).", "rev-vdW-DF2 single point of a molecule in VASP, after a rough start in RPBE (2 atoms): 129 s on 8 vCPUs (Intel Xeon).", "RPBE single point of a molecule in VASP, after a rough start in RPBE (2 atoms): 41 s on 8 vCPUs (AMD EPYC).", "HSE06-D3(BJ) single point of a molecule in VASP, after a rough start in RPBE (2 atoms): 54 s on 8 vCPUs (Intel Xeon).", "rev-vdW-DF2 single point in VASP, after a rough start in RPBE, 2 runs (72 to 74 atoms): 960 to 1,016 s each on 16 vCPUs (AMD EPYC).", "RPBE single point in VASP, after a rough start in RPBE, 2 runs (72 to 74 atoms): 554 to 641 s each on 16 vCPUs (AMD EPYC).", "HSE06-D3(BJ) single point in VASP, after a rough start in RPBE, 2 runs (72 to 74 atoms): 1,006 to 1,160 s each on 32 vCPUs (AMD EPYC).", "r²SCAN+rVV10 force constants by finite differences in VASP, 2 runs (72 to 74 atoms): 2,697 to 2,871 s each on 32 vCPUs (AMD EPYC, Intel Xeon).", "r²SCAN+rVV10 force constants by finite differences in VASP (2 atoms): 281 s on 8 vCPUs (AMD EPYC)."]}